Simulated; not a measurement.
{"material": "amorphous Nb₅₅Si₄₅ oxide", "family": "optical oxide films and glasses", "design": {"base": "Nb", "second": "Si", "second_percent": 45, "third": null, "third_percent": 0, "fourth": null, "fourth_percent": 0}, "nominal_atomic_percent": {"Nb": 16.79, "O": 69.47, "Si": 13.74}, "method": "One cell of this glass, which learned potentials quenched from the melt and DFT then relaxed. One cell's values scatter about the glass's. Springs kept the hot anions from pairing. So fast a quench leaves more disorder than a real glass has, and the composition may really crystallise or unmix. VASP then calculated the cells in r²SCAN+rVV10 at one k-point, without spin. A cell counts as relaxed if no force is over 0.15 eV/Å. A learned potential proposes how the ions follow a strain or a field, and directions in which it slides are pinned. That can leave one cell's modulus a fifth too high. The moduli are Voigt's averages, an upper bound. Neighbours are counted within 1.32 times the cation's usual distance to its three nearest anions, and their means are over the cations. The mean bond length averages each kind of bond's median. The formation energy is from the elements' crystals and molecules, whose runs had their own cutoff and k-meshes, with no correction. The electrons' responses are plain r²SCAN's. The spectrum is of independent electrons on a finer mesh, with the empty bands raised by HSE06's shift. Tauc's line is fitted where α is 30,000 to 200,000 per cm, and no gap is given where it ends well below the cells' lowest transitions. The index is at 633 nm, from ε∞ in a finite field, with that spectrum's dispersion.", "check_against_measurements": {"summary": "Against measurements on dense films and bulk glasses of oxides and oxynitrides, this method's mean error, and its root-mean-square error in a change, were: density 1% low and 5% (45 cases); Young's modulus 18% low and 21% (29 cases); index 1% high and 3% (34 cases); dielectric constant κ 3% low and 37% (76 cases); Tauc gap 13% low and 23% (31 cases, and 1 with no value). Over amorphous materials of all sorts, they were 1% high and 2% for 50 bond lengths, and 1% high and 13% for 53 coordination numbers. No formation energy or thermal conductivity was compared.", "properties": {"density": {"bar": "met", "least_change_taken_as_resolved": "12%"}, "Young's modulus": {"bar": "missed, with an error in a change of 21% (23% among films), against a bar of 11% and 64% for predicting no change", "least_change_taken_as_resolved": "26%"}, "refractive index": {"bar": "missed, with an error in a change of 4.1% among films, against a bar of 3.5% and 19% for predicting no change", "least_change_taken_as_resolved": "7%"}, "dielectric constant κ": {"bar": "missed, with an error in a change of 37% (45% among films), against a bar of 15% and 90% for predicting no change", "least_change_taken_as_resolved": "57%"}, "Tauc gap": {"bar": "missed, with an error in a change of 23%, against a bar of 9% and 39% for predicting no change", "least_change_taken_as_resolved": "26%"}, "mean bond length": {"bar": "missed, with an error in a change of 2.7% among films, against a bar of 2% and 22% for predicting no change", "least_change_taken_as_resolved": "4%"}, "mean coordination number": {"bar": "missed, with an error in a change of 13% (15% among films), against a bar of 10% and 69% for predicting no change", "least_change_taken_as_resolved": "17%"}}}, "atoms_in_the_cell": {"Nb": 16, "O": 68, "Si": 14}, "density_g_per_cm3": 3.295, "youngs_modulus_gpa": 61.379, "mean_coordination": 4.733, "mean_bond_length_angstrom": 1.815, "formation_energy_ev_per_atom": -2.859, "static_dielectric_constant": 9.742, "refractive_index": 1.814, "tauc_gap_ev": 4.566, "bulk_modulus_gpa": 42.961, "shear_modulus_gpa": 24.32, "electronic_dielectric_constant": 3.167, "hse06_gap_between_levels_at_gamma_ev": 4.367, "failures": [], "structure_from_the_learned_potential": {"cubic_cell_side_angstrom": 11.477, "positions_angstrom": {"Nb": [[1.425, 10.643, 8.3], [3.566, 4.309, 9.347], [8.433, 3.769, 11.255], [9.56, 11.077, 6.907], [5.928, 2.048, 2.129], [6.835, 1.568, 6.634], [9.544, 10.111, 10.331], [3.827, 11.151, 6.583], [4.157, 8.338, 1.865], [10.998, 5.966, 6.781], [10.06, 6.814, 10.19], [1.285, 8.873, 11.157], [2.73, 4.236, 5.814], [4.736, 4.957, 0.501], [2.758, 7.432, 7.688], [10.996, 4.547, 3.546]], "O": [[4.456, 1.828, 3.265], [5.201, 2.848, 0.727], [1.561, 0.369, 9.767], [6.866, 3.387, 3.189], [11.268, 9.975, 9.851], [7.156, 8.125, 7.408], [9.023, 5.673, 11.162], [5.656, 8.373, 3.051], [8.052, 2.084, 1.081], [3.344, 11.464, 4.798], [5.065, 9.448, 0.52], [7.466, 7.83, 4.923], [6.109, 0.154, 1.808], [2.491, 2.511, 4.917], [10.695, 5.892, 8.786], [3.118, 0.539, 0.381], [10.443, 3.121, 4.614], [7.771, 0.153, 6.032], [5.237, 4.636, 9.968], [2.163, 0.493, 7.223], [10.265, 3.234, 11.167], [2.068, 9.036, 9.445], [4.956, 6.737, 0.824], [4.592, 7.954, 8.18], [3.655, 3.863, 7.399], [1.167, 10.372, 0.897], [7.567, 9.975, 0.35], [6.298, 9.957, 8.935], [0.128, 7.367, 11.128], [3.281, 10.003, 2.313], [3.209, 7.02, 2.949], [2.051, 0.829, 2.748], [0.776, 7.313, 7.205], [2.674, 5.983, 8.901], [0.195, 4.076, 1.78], [5.261, 9.873, 6.539], [3.061, 4.828, 11.166], [9.47, 0.339, 11.193], [8.219, 8.533, 2.555], [9.359, 6.946, 6.646], [3.102, 6.421, 6.296], [1.6, 4.948, 3.77], [5.126, 1.32, 6.105], [2.661, 9.562, 7.109], [8.932, 11.177, 2.219], [7.047, 4.659, 0.985], [10.824, 5.946, 4.717], [3.984, 4.907, 4.564], [3.825, 4.605, 2.118], [4.324, 0.112, 8.476], [1.206, 2.278, 0.092], [7.794, 3.426, 9.721], [7.994, 2.958, 5.993], [3.135, 2.492, 9.842], [8.962, 10.931, 8.613], [10.63, 1.661, 1.697], [10.067, 4.211, 6.951], [9.91, 9.269, 0.631], [5.861, 0.238, 10.746], [1.059, 4.698, 6.45], [9.149, 9.445, 6.074], [9.203, 4.691, 2.689], [10.035, 1.452, 6.584], [7.02, 6.128, 3.098], [6.704, 1.15, 8.455], [11.346, 10.541, 7.25], [2.655, 8.082, 0.501], [9.042, 8.296, 9.691]], "Si": [[8.665, 9.7, 1.567], [8.287, 8.068, 6.265], [5.806, 8.918, 7.769], [9.256, 0.961, 1.214], [7.58, 4.727, 2.563], [5.763, 11.472, 9.166], [2.301, 1.434, 10.742], [2.403, 11.184, 1.611], [3.047, 1.339, 3.944], [7.085, 7.709, 3.391], [11.373, 2.828, 0.811], [3.092, 5.442, 3.295], [9.65, 2.96, 6.077], [6.073, 10.674, 0.486]]}}, "structure_relaxed_by_dft": {"cubic_cell_side_angstrom": 11.436, "positions_angstrom": {"Nb": [[1.409, 10.565, 8.276], [3.553, 4.28, 9.317], [8.385, 3.733, 11.204], [9.523, 11.06, 6.824], [5.908, 2.021, 2.116], [6.798, 1.623, 6.622], [9.464, 10.088, 10.249], [3.823, 11.139, 6.572], [4.14, 8.323, 1.852], [10.972, 5.953, 6.767], [10.005, 6.787, 10.171], [1.21, 8.834, 11.146], [2.736, 4.236, 5.793], [4.745, 4.934, 0.483], [2.765, 7.409, 7.675], [10.962, 4.562, 3.504]], "O": [[4.419, 1.825, 3.236], [5.187, 2.809, 0.706], [1.569, 0.331, 9.743], [6.835, 3.367, 3.183], [11.203, 9.927, 9.784], [7.158, 8.128, 7.399], [8.971, 5.632, 11.117], [5.66, 8.384, 3.011], [8.013, 2.051, 1.102], [3.327, 11.42, 4.783], [5.028, 9.416, 0.482], [7.417, 7.768, 4.916], [6.099, 0.119, 1.837], [2.469, 2.506, 4.911], [10.672, 5.881, 8.767], [3.126, 0.523, 0.4], [10.41, 3.135, 4.568], [7.702, 0.185, 6.023], [5.235, 4.626, 9.922], [2.148, 0.476, 7.203], [10.215, 3.188, 11.114], [2.028, 8.96, 9.439], [4.927, 6.716, 0.814], [4.599, 7.92, 8.186], [3.638, 3.83, 7.374], [1.126, 10.357, 0.903], [7.554, 9.916, 0.358], [6.295, 9.936, 8.944], [0.105, 7.287, 11.146], [3.259, 9.972, 2.324], [3.223, 7.0, 2.948], [2.003, 0.835, 2.75], [0.787, 7.308, 7.187], [2.665, 5.952, 8.878], [0.222, 4.089, 1.739], [5.249, 9.854, 6.545], [3.046, 4.782, 11.125], [9.432, 0.327, 11.161], [8.239, 8.471, 2.555], [9.347, 6.952, 6.628], [3.118, 6.386, 6.283], [1.605, 4.941, 3.753], [5.081, 1.339, 6.108], [2.649, 9.51, 7.105], [8.934, 11.113, 2.226], [6.995, 4.629, 0.97], [10.774, 5.941, 4.686], [4.001, 4.878, 4.536], [3.822, 4.578, 2.092], [4.309, 0.109, 8.475], [1.208, 2.256, 0.081], [7.75, 3.399, 9.664], [7.97, 2.985, 5.934], [3.163, 2.454, 9.815], [8.927, 10.912, 8.543], [10.603, 1.664, 1.708], [10.045, 4.204, 6.936], [9.907, 9.213, 0.6], [5.87, 0.263, 10.735], [1.058, 4.716, 6.406], [9.102, 9.435, 5.983], [9.164, 4.67, 2.637], [10.002, 1.47, 6.541], [6.974, 6.106, 3.07], [6.698, 1.17, 8.438], [11.288, 10.505, 7.219], [2.603, 8.08, 0.528], [8.98, 8.263, 9.66]], "Si": [[8.675, 9.637, 1.558], [8.262, 8.055, 6.234], [5.801, 8.902, 7.775], [9.233, 0.949, 1.228], [7.539, 4.703, 2.547], [5.76, 0.022, 9.153], [2.314, 1.405, 10.708], [2.372, 11.147, 1.621], [3.02, 1.34, 3.932], [7.066, 7.684, 3.376], [11.34, 2.82, 0.799], [3.1, 5.416, 3.274], [9.618, 2.976, 6.029], [6.058, 10.628, 0.495]]}}, "run_times": ["melt and quench on the learned potential PET-MAD-S 1.6 (with VASP's single points, to correct its pressure), 6 runs (98 to 102 atoms): 6,910 to 10,457 s each on 4 vCPUs (AMD EPYC, Intel Xeon).", "r²SCAN+rVV10 relaxation in VASP, 6 runs (98 to 102 atoms): 348 to 1,900 s each on 16 vCPUs (AMD EPYC).", "r²SCAN response to a field in VASP, 4 runs (98 to 102 atoms): 1,791 to 2,999 s each on 16 vCPUs (AMD EPYC, Intel Xeon).", "r²SCAN response to a field in VASP (again, by damped steps, as the Born charges had missed their sum rule), 2 runs (98 atoms): 3,100 to 5,458 s each on 16 vCPUs (AMD EPYC).", "r²SCAN+rVV10 force constants in VASP, 4 runs (98 to 102 atoms): 551 to 763 s each on 16 vCPUs (AMD EPYC).", "r²SCAN+rVV10 elastic constants in VASP, 6 runs (98 to 102 atoms): 782 to 1,632 s each on 16 vCPUs (AMD EPYC, Intel Xeon).", "HSE06 levels in VASP, 4 runs (98 to 102 atoms): 218 to 357 s each on 16 vCPUs (AMD EPYC, Intel Xeon).", "r²SCAN optical spectrum in VASP, 4 runs (98 to 102 atoms): 729 to 1,214 s each on 16 vCPUs (AMD EPYC, Intel Xeon)."]}